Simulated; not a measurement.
{"formula": "Zn2TeSe", "space_group": "I-42d", "property": "point defect", "of": {"defect": "Se vacancy"}, "method": {"name": "DD-RSH-CAM supercell at one k-point, with the atoms held where r²SCAN+rVV10 left them after a search in PBEsol, and corrected for its size", "program": "VASP 6.6.1, with our DFT code for the band gap and the permittivities, and pydefect 0.10.1 for the correction", "known_error": "Seven anion vacancies' levels were 0.2 eV from measured ones on average."}, "notes": ["Charges from +2 to −2 were calculated, in a supercell of 48 atoms whose images lie 11.0 Å apart. There, at one mean-value k-point, away from Γ, VASP relaxed 13 defect structures with PBEsol, and then, with r²SCAN+rVV10, the best at each charge that the defect held. A relaxation stops, often at its first step in the second functional, once it is predicted to gain under 4 meV more in the first or 8 meV in the second, and that gain is counted. One that runs out of steps may have up to 50 meV left. The size correction (after Kumagai and Oba) uses a static permittivity of 10.0.", "The remaining notes are on the crystal's structure and ground state.", "The gap in r²SCAN+rVV10 is typically 20 to 30% too narrow, by our tests.", "With spin–orbit coupling a gap in r²SCAN+rVV10 is usually too narrow, so it needn't be nearer the real one than the gap without."], "caution": "Some of these results are doubtful; see the notes after them.", "structure": {"cell": {"a": 5.861, "c": 11.712}, "sites": [["Zn", "8d", 0.274, 0.25, 0.125], ["Te", "4a", 0, 0, 0], ["Se", "4b", 0, 0, 0.5]], "relaxed_in": "r²SCAN+rVV10", "starting_structure": "a calculated one from the Alexandria database"}, "values": {"host_band_gap_eV": 2.8, "stable_charges": [2, 0, -1, -2], "transition_levels": [{"charges": "+2/0", "above_valence_band_eV": 1.19, "below_conduction_band_eV": 1.61}, {"charges": "0/-1", "above_valence_band_eV": 2.03, "below_conduction_band_eV": 0.76}, {"charges": "-1/-2", "above_valence_band_eV": 2.17, "below_conduction_band_eV": 0.63}]}, "ground_state": {"method": "r²SCAN+rVV10", "program": "our DFT code", "energy_above_hull_meV_per_atom": 14, "magnetic_order": "none"}, "notes_on_the_results": {"notes": ["VASP then ran DD-RSH-CAM on five of the defect's structures and on the perfect cell, with the atoms held. Those are the states that were stable in r²SCAN or might become so, and the hybrid hasn't tested any other charge. The valence-band top is the perfect cell's highest level, moved by r²SCAN's step from its k-point to the true top, and the gap of 2.8 eV is DD-RSH-CAM's by our DFT code. These values leave out spin–orbit coupling, which narrows the ground state's gap by 0.19 eV. DD-RSH-CAM's share of exact exchange falls from 100% at short range to 14% at long range, which is the inverse of the crystal's electronic permittivity, and is half way between at 0.4 Å.", "As the Fermi level rises through the gap, the defect's charge goes from +2 to 0, then −1, then −2. (+2/0) lies 1.19 eV above the valence-band top and 1.61 eV below the conduction-band bottom. It takes more than one electron at once (negative U), and there the charge +1 lies 0.37 eV higher. (0/−1) lies 2.03 eV above the valence-band top and 0.76 eV below the conduction-band bottom. (−1/−2) lies 2.17 eV above the valence-band top and 0.63 eV below the conduction-band bottom.", "Counting from the valence-band top, the study from r²SCAN+rVV10's energies, in HSE06's gap of 2.3 eV, has (+2/0) at 0.90 eV; (0/−2) at 1.70 eV. That puts (+2/0) 1.39 eV and (0/−2) 0.59 eV below HSE06's conduction-band bottom.", "At a charge of +2, its 4 nearest Zn (at first 2.46 Å away) move about 0.65 Å outwards. At a charge of 0, its 4 nearest Zn (at first 2.46 Å away) move by up to 0.5 Å outwards and 0.6 Å inwards. At a charge of −1, with one unpaired electron and 77% of the atoms' spin on four Zn and four Te, its 4 nearest Zn (at first 2.46 Å away) move about 0.55 Å inwards. At a charge of −2, its 4 nearest Zn (at first 2.46 Å away) move about 0.5 Å inwards.", "The charge −1 is stable by only 0.07 eV, which is within this method's error, so it may not be stable at all.", "The remaining notes are on the crystal's structure and ground state.", "An estimate puts this formula's other structure higher. It rests on a stored DFT result in our DFT code's r²SCAN, shifted by a fit to the scale of our DFT code's r²SCAN+rVV10. Only the shift depends on a structure that a learned potential relaxed."]}, "run_times": {"this_property": ["Our DFT code, r²SCAN DFPT permittivity and Born charges with their ground state (8 atoms, 75 k-points, 7×7×7 k-mesh for the density and further k-points of its own for the field's response): 4.2 min on 4 vCPUs (Intel Xeon).", "Our DFT code, RPA@r²SCAN dielectric matrix at one q-point with its ground state (8 atoms, 4 k-points, 839 empty bands, 150 eV screening cutoff): 11 s on 16 vCPUs (AMD EPYC).", "Our DFT code, DD-RSH-CAM single point (8 atoms, 75 k-points): 46 s on 16 vCPUs (AMD EPYC).", "Our DFT code, DD-RSH-CAM's screened stand-in single point with band energies (8 atoms, 75 k-points, bands at 1 k-point): 51 s on 16 vCPUs (AMD EPYC).", "Our DFT code, r²SCAN single point, 2 runs (8 atoms): 8 s (75 k-points) and 12 s (200 k-points) on 4 vCPUs (AMD EPYC).", "Our DFT code, r²SCAN single point with band energies, 3 runs (8 atoms): from 9 s (75 k-points, bands at 13 k-points) to 35 s (75 k-points, bands at 49 k-points) on 4 vCPUs, summing to 61 s.", "Our DFT code, HSE06 single point with band energies (8 atoms, 75 k-points, bands at 1 k-point): 37 s on 16 vCPUs (AMD EPYC).", "Our DFT code, r²SCAN DFPT Γ-point phonons, permittivity and Born charges with their ground state (8 atoms, 75 k-points, 7×7×7 k-mesh for the density and further k-points of its own for the field's response): 44 s on 16 vCPUs (AMD EPYC).", "pydefect, finite-size charge corrections, 18 runs: 2 to 3 s each on 4 vCPUs, summing to 45 s.", "Its runs, timed or not, include those on the perfect crystal, and the semilocal search for the defect's structures."]}}